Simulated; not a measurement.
{"material": "amorphous Al₀.₉Be₀.₁O₁.₂₄N₀.₁₄ on GaN", "family": "amorphous insulators on GaN and silicon carbide", "design": {"channel": "GaN", "host": "Al", "guest": "Be", "share": 0.1, "nitrogen": 0.1}, "what": "one periodic stack of amorphous Al₀.₉Be₀.₁O₁.₂₄N₀.₁₄ and GaN(0001), with two interfaces", "formula": "Al51Be6Ga120H18N129O78", "method": "Quenched from the melt with the learned potential PET-MAD, and partly relaxed in r²SCAN with the channel's inner planes held. The barriers use this stack's line-up, HSE06 edges for the channel, and dielectric-dependent PBE0 edges for the vibrating glass. The channel is two mirrored halves, whose backs are capped with hydrogen and face each other across a gap.", "check_against_measurements": {"summary": "Barriers for holes were compared with 18 photoemission values from three groups, mostly of simple oxides on GaN. A change of insulator within one group's values was 0.63 eV off, against 1.03 eV for predicting no change, but among the metal oxides alone it was hardly better than predicting no change. Barriers for electrons failed the same check (1.6 eV off, no better than no change), and oxynitrides, the interface's own dipole and the other properties are unchecked.", "properties": {"barrier for holes": {"bar": "missed, with an error in a change of 0.63 eV, where 0.5 was allowed and predicting no change gives 1.03", "least_change_taken_as_resolved": "0.65 eV"}}, "failed": {"barrier for electrons": "an error in a change of 1.63 eV, against a bar of 0.50 and 1.60 for predicting no change"}}, "known_limit": "Against 12 measured cases on GaN and SiC, ten of this method's conduction edges were within about 0.8 eV, as often high as low. MgO's was about 3 eV too low, and that of an oxide of Al and Ti 1.5 eV too high. So a change in the barrier for electrons between insulators was no better than predicting none.", "caveats": ["By our own rule, a cell is partly crystallised if its cations' strongest Bragg peak is over half a perfect crystal's. Glassy ones have 0.15 to 0.4 of it, and some lie between.", "The hybrid's gaps of these glasses can miss those of real films by about 2 eV either way. Silica's is 9.9 eV against a measured 8.9 (Afanas'ev and Stesmans, 2000), and MgO's barriers on GaN are 2.3 eV for holes and 0.1 for electrons, against a measured 1.2 and 2.8 (Supardan and colleagues, 2019)."], "against_photoemission": "This very pair wasn't compared. In the check's Al₂O₃ on GaN, the insulator's conduction edge over the channel's valence edge is 0.13 eV above the median of 3 series of measurements (whose values span 0.8 eV), and the barrier for holes is within 0.1 eV of the median of 2 series of measurements (whose values span 0.8 eV). Nitrogen moves the valence edge, and this design may miss by another amount.", "quench_ps": 13.8, "partly_crystallised": false, "strongest_bragg_peak_of_the_cations": 0.211, "barriers_ev": {"electrons": 1.589, "holes": 1.786}, "r2scan_gap_at_one_k_point_ev": 1.709, "largest_force_left_ev_angstrom": 0.025, "structure_from_learned_potential": {"lattice_angstrom": [[9.567, 5.524, 0.0], [-9.567, 5.524, 0.0], [0.0, 0.0, 45.968]], "sites_fractional": [["Ga", 0.0006, 0.5074, 0.611], ["Ga", 0.1698, 0.8386, 0.6072], ["Ga", 0.0004, 0.0025, 0.6074], ["Ga", 0.1611, 0.3306, 0.6097], ["Ga", 0.3329, 0.6723, 0.6109], ["Ga", 0.3377, 0.1685, 0.6099], ["Ga", 0.4897, 0.4937, 0.615], ["Ga", 0.6644, 0.8316, 0.6097], ["Ga", 0.5072, 0.0029, 0.6093], ["Ga", 0.6708, 0.3385, 0.6118], ["Ga", 0.8301, 0.6735, 0.6107], ["Ga", 0.8313, 0.1698, 0.608], ["N", 0.1657, 0.6695, 0.5961], ["N", 0.3385, 0.0035, 0.5955], ["N", 0.1708, 0.168, 0.5959], ["N", 0.3282, 0.5, 0.5974], ["N", 0.501, 0.834, 0.5954], ["N", 0.5033, 0.337, 0.5978], ["N", 0.6581, 0.6608, 0.5973], ["N", 0.8313, 0.0004, 0.5955], ["N", 0.6678, 0.1737, 0.5956], ["N", 0.8349, 0.5072, 0.5973], ["N", 0.9997, 0.835, 0.5953], ["N", 0.998, 0.3402, 0.5963], ["Ga", 0.1667, 0.6662, 0.5536], ["Ga", 0.3347, 0.0011, 0.5534], ["Ga", 0.168, 0.1672, 0.5535], ["Ga", 0.3337, 0.5003, 0.5548], ["Ga", 0.5, 0.8331, 0.5536], ["Ga", 0.5012, 0.3349, 0.5548], ["Ga", 0.6647, 0.6649, 0.5546], ["Ga", 0.8323, 0.9995, 0.5533], ["Ga", 0.6664, 0.168, 0.5535], ["Ga", 0.8335, 0.5007, 0.5544], ["Ga", 0.9993, 0.8328, 0.5531], ["Ga", 0.0001, 0.3349, 0.5537], ["N", 0.0, 0.5, 0.5399], ["N", 0.1667, 0.8333, 0.5399], ["N", 0.0, 0.0, 0.5399], ["N", 0.1667, 0.3333, 0.5399], ["N", 0.3333, 0.6667, 0.5399], ["N", 0.3333, 0.1667, 0.5399], ["N", 0.5, 0.5, 0.5399], ["N", 0.6667, 0.8333, 0.5399], ["N", 0.5, 0.0, 0.5399], ["N", 0.6667, 0.3333, 0.5399], ["N", 0.8333, 0.6667, 0.5399], ["N", 0.8333, 0.1667, 0.5399], ["Ga", 0.0, 0.5, 0.4974], ["Ga", 0.1667, 0.8333, 0.4974], ["Ga", 0.0, 0.0, 0.4974], ["Ga", 0.1667, 0.3333, 0.4974], ["Ga", 0.3333, 0.6667, 0.4974], ["Ga", 0.3333, 0.1667, 0.4974], ["Ga", 0.5, 0.5, 0.4974], ["Ga", 0.6667, 0.8333, 0.4974], ["Ga", 0.5, 0.0, 0.4974], ["Ga", 0.6667, 0.3333, 0.4974], ["Ga", 0.8333, 0.6667, 0.4974], ["Ga", 0.8333, 0.1667, 0.4974], ["N", 0.1667, 0.6667, 0.4834], ["N", 0.3333, 1.0, 0.4834], ["N", 0.1667, 0.1667, 0.4834], ["N", 0.3333, 0.5, 0.4834], ["N", 0.5, 0.8333, 0.4834], ["N", 0.5, 0.3333, 0.4834], ["N", 0.6667, 0.6667, 0.4834], ["N", 0.8333, 1.0, 0.4834], ["N", 0.6667, 0.1667, 0.4834], ["N", 0.8333, 0.5, 0.4834], ["N", 0.0, 0.8333, 0.4834], ["N", 1.0, 0.3333, 0.4834], ["Ga", 0.1667, 0.6667, 0.4409], ["Ga", 0.3333, 1.0, 0.4409], ["Ga", 0.1667, 0.1667, 0.4409], ["Ga", 0.3333, 0.5, 0.4409], ["Ga", 0.5, 0.8333, 0.4409], ["Ga", 0.5, 0.3333, 0.4409], ["Ga", 0.6667, 0.6667, 0.4409], ["Ga", 0.8333, 1.0, 0.4409], ["Ga", 0.6667, 0.1667, 0.4409], ["Ga", 0.8333, 0.5, 0.4409], ["Ga", 0.0, 0.8333, 0.4409], ["Ga", 1.0, 0.3333, 0.4409], ["N", 0.0, 0.5, 0.4269], ["N", 0.1667, 0.8333, 0.4269], ["N", 0.0, 0.0, 0.4269], ["N", 0.1667, 0.3333, 0.4269], ["N", 0.3333, 0.6667, 0.4269], ["N", 0.3333, 0.1667, 0.4269], ["N", 0.5, 0.5, 0.4269], ["N", 0.6667, 0.8333, 0.4269], ["N", 0.5, 0.0, 0.4269], ["N", 0.6667, 0.3333, 0.4269], ["N", 0.8333, 0.6667, 0.4269], ["N", 0.8333, 0.1667, 0.4269], ["Ga", 0.0, 0.5, 0.3844], ["Ga", 0.1667, 0.8333, 0.3844], ["Ga", 0.0, 0.0, 0.3844], ["Ga", 0.1667, 0.3333, 0.3844], ["Ga", 0.3333, 0.6667, 0.3844], ["Ga", 0.3333, 0.1667, 0.3844], ["Ga", 0.5, 0.5, 0.3844], ["Ga", 0.6667, 0.8333, 0.3844], ["Ga", 0.5, 0.0, 0.3844], ["Ga", 0.6667, 0.3333, 0.3844], ["Ga", 0.8333, 0.6667, 0.3844], ["Ga", 0.8333, 0.1667, 0.3844], ["N", 0.1667, 0.6667, 0.3704], ["N", 0.3333, 1.0, 0.3704], ["N", 0.1667, 0.1667, 0.3704], ["N", 0.3333, 0.5, 0.3704], ["N", 0.5, 0.8333, 0.3704], ["N", 0.5, 0.3333, 0.3704], ["N", 0.6667, 0.6667, 0.3704], ["N", 0.8333, 1.0, 0.3704], ["N", 0.6667, 0.1667, 0.3704], ["N", 0.8333, 0.5, 0.3704], ["N", 0.0, 0.8333, 0.3704], ["N", 1.0, 0.3333, 0.3704], ["H", 0.3333, 1.0, 0.3483], ["H", 0.1667, 0.1667, 0.3483], ["H", 0.3333, 0.5, 0.3483], ["H", 0.5, 0.8333, 0.3483], ["H", 0.6667, 0.6667, 0.3483], ["H", 0.6667, 0.1667, 0.3483], ["H", 0.8333, 0.5, 0.3483], ["H", 0.0, 0.8333, 0.3483], ["H", 1.0, 0.3333, 0.3483], ["Ga", 0.0055, 0.5052, 0.9986], ["Ga", 0.1706, 0.8383, 0.996], ["Ga", 0.0005, 0.0114, 0.9984], ["Ga", 0.1768, 0.34, 0.0024], ["Ga", 0.3338, 0.6647, 0.0008], ["Ga", 0.3375, 0.1721, 0.0001], ["Ga", 0.5152, 0.5041, 0.9985], ["Ga", 0.6668, 0.8332, 0.9992], ["Ga", 0.5019, 0.9971, 0.0038], ["Ga", 0.665, 0.3331, 0.0006], ["Ga", 0.8446, 0.6741, 0.0004], ["Ga", 0.8302, 0.1709, 0.0008], ["N", 0.1693, 0.6701, 0.0137], ["N", 0.3348, 0.0032, 0.0132], ["N", 0.1687, 0.1689, 0.0142], ["N", 0.3456, 0.5046, 0.0145], ["N", 0.5006, 0.8288, 0.015], ["N", 0.5026, 0.3365, 0.0149], ["N", 0.6767, 0.6725, 0.014], ["N", 0.8309, 0.0023, 0.0129], ["N", 0.6663, 0.1687, 0.0156], ["N", 0.8365, 0.5, 0.0129], ["N", 0.0081, 0.8461, 0.0126], ["N", 0.0034, 0.3365, 0.0129], ["Ga", 0.167, 0.6676, 0.056], ["Ga", 0.3321, 0.9999, 0.056], ["Ga", 0.1668, 0.1663, 0.0565], ["Ga", 0.3361, 0.5012, 0.0566], ["Ga", 0.5001, 0.8317, 0.0571], ["Ga", 0.5001, 0.334, 0.0567], ["Ga", 0.6677, 0.6671, 0.0562], ["Ga", 0.833, 0.9996, 0.056], ["Ga", 0.6668, 0.1675, 0.0574], ["Ga", 0.8339, 0.4998, 0.056], ["Ga", 0.0021, 0.8358, 0.0555], ["Ga", 0.0005, 0.3344, 0.0561], ["N", 0.0, 0.5, 0.0704], ["N", 0.1667, 0.8333, 0.0704], ["N", 0.0, 0.0, 0.0704], ["N", 0.1667, 0.3333, 0.0704], ["N", 0.3333, 0.6667, 0.0704], ["N", 0.3333, 0.1667, 0.0704], ["N", 0.5, 0.5, 0.0704], ["N", 0.6667, 0.8333, 0.0704], ["N", 0.5, 0.0, 0.0704], ["N", 0.6667, 0.3333, 0.0704], ["N", 0.8333, 0.6667, 0.0704], ["N", 0.8333, 0.1667, 0.0704], ["Ga", 0.0, 0.5, 0.113], ["Ga", 0.1667, 0.8333, 0.113], ["Ga", 0.0, 0.0, 0.113], ["Ga", 0.1667, 0.3333, 0.113], ["Ga", 0.3333, 0.6667, 0.113], ["Ga", 0.3333, 0.1667, 0.113], ["Ga", 0.5, 0.5, 0.113], ["Ga", 0.6667, 0.8333, 0.113], ["Ga", 0.5, 0.0, 0.113], ["Ga", 0.6667, 0.3333, 0.113], ["Ga", 0.8333, 0.6667, 0.113], ["Ga", 0.8333, 0.1667, 0.113], ["N", 0.1667, 0.6667, 0.1269], ["N", 0.3333, 1.0, 0.1269], ["N", 0.1667, 0.1667, 0.1269], ["N", 0.3333, 0.5, 0.1269], ["N", 0.5, 0.8333, 0.1269], ["N", 0.5, 0.3333, 0.1269], ["N", 0.6667, 0.6667, 0.1269], ["N", 0.8333, 1.0, 0.1269], ["N", 0.6667, 0.1667, 0.1269], ["N", 0.8333, 0.5, 0.1269], ["N", 0.0, 0.8333, 0.1269], ["N", 1.0, 0.3333, 0.1269], ["Ga", 0.1667, 0.6667, 0.1695], ["Ga", 0.3333, 1.0, 0.1695], ["Ga", 0.1667, 0.1667, 0.1695], ["Ga", 0.3333, 0.5, 0.1695], ["Ga", 0.5, 0.8333, 0.1695], ["Ga", 0.5, 0.3333, 0.1695], ["Ga", 0.6667, 0.6667, 0.1695], ["Ga", 0.8333, 1.0, 0.1695], ["Ga", 0.6667, 0.1667, 0.1695], ["Ga", 0.8333, 0.5, 0.1695], ["Ga", 0.0, 0.8333, 0.1695], ["Ga", 1.0, 0.3333, 0.1695], ["N", 0.0, 0.5, 0.1834], ["N", 0.1667, 0.8333, 0.1834], ["N", 0.0, 0.0, 0.1834], ["N", 0.1667, 0.3333, 0.1834], ["N", 0.3333, 0.6667, 0.1834], ["N", 0.3333, 0.1667, 0.1834], ["N", 0.5, 0.5, 0.1834], ["N", 0.6667, 0.8333, 0.1834], ["N", 0.5, 0.0, 0.1834], ["N", 0.6667, 0.3333, 0.1834], ["N", 0.8333, 0.6667, 0.1834], ["N", 0.8333, 0.1667, 0.1834], ["Ga", 0.0, 0.5, 0.226], ["Ga", 0.1667, 0.8333, 0.226], ["Ga", 0.0, 0.0, 0.226], ["Ga", 0.1667, 0.3333, 0.226], ["Ga", 0.3333, 0.6667, 0.226], ["Ga", 0.3333, 0.1667, 0.226], ["Ga", 0.5, 0.5, 0.226], ["Ga", 0.6667, 0.8333, 0.226], ["Ga", 0.5, 0.0, 0.226], ["Ga", 0.6667, 0.3333, 0.226], ["Ga", 0.8333, 0.6667, 0.226], ["Ga", 0.8333, 0.1667, 0.226], ["N", 0.1667, 0.6667, 0.2399], ["N", 0.3333, 1.0, 0.2399], ["N", 0.1667, 0.1667, 0.2399], ["N", 0.3333, 0.5, 0.2399], ["N", 0.5, 0.8333, 0.2399], ["N", 0.5, 0.3333, 0.2399], ["N", 0.6667, 0.6667, 0.2399], ["N", 0.8333, 1.0, 0.2399], ["N", 0.6667, 0.1667, 0.2399], ["N", 0.8333, 0.5, 0.2399], ["N", 0.0, 0.8333, 0.2399], ["N", 1.0, 0.3333, 0.2399], ["H", 0.3333, 1.0, 0.2621], ["H", 0.1667, 0.1667, 0.2621], ["H", 0.3333, 0.5, 0.2621], ["H", 0.5, 0.8333, 0.2621], ["H", 0.6667, 0.6667, 0.2621], ["H", 0.6667, 0.1667, 0.2621], ["H", 0.8333, 0.5, 0.2621], ["H", 0.0, 0.8333, 0.2621], ["H", 1.0, 0.3333, 0.2621], ["O", 0.5128, 0.7014, 0.9111], ["O", 0.9906, 0.0374, 0.7387], ["N", 0.435, 0.4524, 0.6551], ["O", 0.3337, 0.2125, 0.9604], ["O", 0.0055, 0.5461, 0.654], ["Al", 0.3429, 0.1478, 0.9102], ["O", 0.6402, 0.8001, 0.9593], ["O", 0.2125, 0.5387, 0.906], ["O", 0.6774, 0.3444, 0.8649], ["O", 0.0835, 0.9814, 0.7877], ["O", 0.7151, 0.3548, 0.6523], ["Al", 0.3551, 0.9969, 0.6623], ["Al", 0.4328, 0.7579, 0.8357], ["O", 0.6129, 0.2909, 0.9615], ["O", 0.0943, 0.2667, 0.7704], ["Al", 0.1345, 0.6266, 0.7434], ["O", 0.4924, 0.0798, 0.7525], ["Al", 0.4148, 0.4692, 0.8395], ["Be", 0.0168, 0.9332, 0.8438], ["Al", 0.8977, 0.1761, 0.7703], ["N", 0.8077, 0.5125, 0.9161], ["O", 0.6657, 0.1874, 0.9064], ["O", 0.0865, 0.2589, 0.6457], ["O", 0.2221, 0.2192, 0.6938], ["O", 0.6823, 0.2174, 0.7039], ["Al", 0.7401, 0.6102, 0.936], ["Be", 0.4953, 0.3397, 0.9486], ["Al", 0.8236, 1.0, 0.7131], ["Al", 0.7254, 0.0124, 0.8211], ["Al", 0.1786, 0.2062, 0.9448], ["O", 0.7796, 0.0143, 0.9134], ["O", 0.6552, 0.9823, 0.6941], ["Al", 0.6031, 0.0469, 0.7274], ["Al", 0.1432, 0.1306, 0.7642], ["O", 0.3981, 0.8507, 0.908], ["O", 0.435, 0.0723, 0.9282], ["Be", 0.9742, 0.7238, 0.8325], ["O", 0.345, 0.9707, 0.8038], ["O", 0.6823, 0.7446, 0.793], ["Be", 0.9437, 0.1128, 0.656], ["Al", 0.1732, 0.8827, 0.7896], ["Al", 0.448, 0.9221, 0.7767], ["O", 0.2412, 0.0579, 0.7365], ["O", 0.8258, 0.2717, 0.7833], ["O", 0.5912, 0.0219, 0.8028], ["O", 0.7902, 0.1712, 0.9611], ["O", 0.1963, 0.4696, 0.6866], ["O", 0.959, 0.1316, 0.6909], ["Al", 0.0221, 0.6708, 0.9401], ["O", 0.367, 0.9683, 0.6987], ["Al", 0.0649, 0.389, 0.8906], ["O", 0.585, 0.27, 0.8134], ["Al", 0.6683, 0.366, 0.7147], ["Al", 0.3915, 0.2935, 0.6755], ["Be", 0.7486, 0.7704, 0.6674], ["N", 0.0516, 0.8666, 0.7012], ["N", 0.5524, 0.5128, 0.9565], ["Al", 0.5028, 0.0943, 0.8234], ["O", 0.2029, 0.3623, 0.9621], ["O", 0.8276, 0.1464, 0.8467], ["Al", 0.49, 0.6367, 0.9473], ["O", 0.244, 0.5569, 0.7489], ["Al", 0.1685, 0.6136, 0.6736], ["Al", 0.3568, 0.8966, 0.943], ["Al", 0.6942, 0.8389, 0.9206], ["O", 0.3232, 0.2774, 0.7617], ["O", 0.6056, 0.5502, 0.8389], ["Al", 0.8799, 0.8752, 0.7863], ["Al", 0.1631, 0.4807, 0.944], ["Al", 0.6603, 0.3569, 0.9034], ["N", 0.3349, 0.6894, 0.6516], ["O", 0.776, 0.0789, 0.7413], ["O", 0.9779, 0.985, 0.6481], ["O", 0.0992, 0.3057, 0.8634], ["O", 0.961, 0.5458, 0.7506], ["Al", 0.1104, 0.0516, 0.711], ["Al", 0.8362, 0.5299, 0.665], ["Al", 0.8741, 0.7373, 0.7178], ["Al", 0.2161, 0.8804, 0.7194], ["O", 0.4225, 0.7552, 0.7973], ["O", 0.0753, 0.7011, 0.8986], ["Al", 0.5212, 0.8444, 0.6691], ["O", 0.9218, 0.3964, 0.8772], ["O", 0.0209, 0.3029, 0.924], ["Al", 0.9137, 0.5562, 0.8839], ["Al", 0.4285, 0.2085, 0.7432], ["O", 0.8171, 0.1412, 0.6478], ["Al", 0.9052, 0.6191, 0.7762], ["O", 0.8699, 0.5923, 0.8495], ["O", 0.4943, 0.3178, 0.9133], ["O", 0.3235, 0.0222, 0.8808], ["O", 0.469, 0.5764, 0.7515], ["Al", 0.4179, 0.6817, 0.7326], ["Al", 0.8968, 0.1358, 0.9376], ["Al", 0.6993, 0.7317, 0.8317], ["Al", 0.6819, 0.1402, 0.6693], ["O", 0.0363, 0.7209, 0.8016], ["Al", 0.6995, 0.453, 0.8342], ["O", 0.3986, 0.6072, 0.8565], ["Be", 0.9769, 0.17, 0.8509], ["O", 0.6294, 0.8441, 0.8402], ["O", 0.5151, 0.9765, 0.9641], ["Al", 0.3664, 0.6842, 0.8908], ["O", 0.8755, 0.7471, 0.7572], ["O", 0.8831, 0.679, 0.9612], ["O", 0.8822, 0.8215, 0.8259], ["O", 0.7942, 0.5436, 0.7031], ["N", 0.8431, 0.6951, 0.6526], ["O", 0.2152, 0.8131, 0.7567], ["O", 0.0948, 0.8535, 0.8492], ["O", 0.0399, 0.5273, 0.9576], ["Al", 0.483, 0.0264, 0.8923], ["Al", 0.3748, 0.5628, 0.6705], ["Al", 0.7515, 0.2291, 0.8689], ["O", 0.3158, 0.7773, 0.8586], ["O", 0.3782, 0.4941, 0.8024], ["O", 0.3612, 0.1557, 0.6509], ["O", 0.7858, 0.8218, 0.7011], ["N", 0.1818, 0.8243, 0.9556], ["O", 0.3437, 0.3026, 0.8515], ["O", 0.6217, 0.3432, 0.7515], ["Al", 0.7031, 0.3241, 0.7829], ["O", 0.3339, 0.6325, 0.9597], ["Al", 0.2865, 0.4211, 0.7677], ["O", 0.8526, 0.0243, 0.7945], ["Al", 0.1896, 0.2105, 0.8705], ["O", 0.4679, 0.6972, 0.6965], ["Al", 0.118, 0.2895, 0.6825], ["Al", 0.205, 0.8388, 0.8747], ["O", 0.6474, 0.8066, 0.6504], ["O", 0.1788, 0.873, 0.6478], ["Al", 0.5052, 0.6558, 0.7854], ["O", 0.4863, 0.2963, 0.7065], ["O", 0.772, 0.4974, 0.7977], ["O", 0.5674, 0.0722, 0.8576], ["O", 0.7734, 0.7455, 0.9124], ["Al", 0.0171, 0.8543, 0.6617], ["O", 0.4944, 0.8578, 0.7445], ["N", 0.5171, 0.0032, 0.6503], ["O", 0.0418, 0.0747, 0.8504], ["N", 0.1935, 0.1684, 0.9079], ["O", 0.0055, 0.0865, 0.9598], ["Al", 0.6231, 0.1466, 0.9468], ["O", 0.1711, 0.6938, 0.7071]]}, "structure_after_r2scan": {"lattice_angstrom": [[9.567, 5.524, 0.0], [-9.567, 5.524, 0.0], [0.0, 0.0, 45.968]], "sites_fractional": [["Ga", 0.9987, 0.5039, 0.6111], ["Ga", 0.1676, 0.8348, 0.6072], ["Ga", 0.9989, 0.9991, 0.6081], ["Ga", 0.1588, 0.3258, 0.6099], ["Ga", 0.331, 0.668, 0.611], ["Ga", 0.3366, 0.1641, 0.6099], ["Ga", 0.4866, 0.4883, 0.615], ["Ga", 0.6628, 0.8276, 0.6099], ["Ga", 0.5059, 0.9986, 0.6095], ["Ga", 0.669, 0.3358, 0.6119], ["Ga", 0.828, 0.6695, 0.6109], ["Ga", 0.8291, 0.1663, 0.6082], ["N", 0.1641, 0.6661, 0.5962], ["N", 0.3371, 0.9995, 0.5955], ["N", 0.1694, 0.164, 0.5961], ["N", 0.3261, 0.4959, 0.5975], ["N", 0.4996, 0.83, 0.5955], ["N", 0.5012, 0.3331, 0.5976], ["N", 0.6565, 0.6573, 0.5974], ["N", 0.8303, 0.9973, 0.5957], ["N", 0.6658, 0.1704, 0.5957], ["N", 0.8337, 0.504, 0.5971], ["N", 0.9981, 0.8321, 0.5955], ["N", 0.9961, 0.3366, 0.5964], ["Ga", 0.1665, 0.6658, 0.5537], ["Ga", 0.3346, 0.0007, 0.5534], ["Ga", 0.1677, 0.1667, 0.5536], ["Ga", 0.3333, 0.4998, 0.5548], ["Ga", 0.4999, 0.8327, 0.5536], ["Ga", 0.5009, 0.3345, 0.5548], ["Ga", 0.6644, 0.6645, 0.5547], ["Ga", 0.8323, 0.9991, 0.5535], ["Ga", 0.6662, 0.1677, 0.5537], ["Ga", 0.8335, 0.5006, 0.5544], ["Ga", 0.9991, 0.8326, 0.5533], ["Ga", 0.9999, 0.3346, 0.5539], ["N", 0.0, 0.5, 0.5399], ["N", 0.1667, 0.8333, 0.5399], ["N", 0.0, 0.0, 0.5399], ["N", 0.1667, 0.3333, 0.5399], ["N", 0.3333, 0.6667, 0.5399], ["N", 0.3333, 0.1667, 0.5399], ["N", 0.5, 0.5, 0.5399], ["N", 0.6667, 0.8333, 0.5399], ["N", 0.5, 0.0, 0.5399], ["N", 0.6667, 0.3333, 0.5399], ["N", 0.8333, 0.6667, 0.5399], ["N", 0.8333, 0.1667, 0.5399], ["Ga", 0.0, 0.5, 0.4974], ["Ga", 0.1667, 0.8333, 0.4974], ["Ga", 0.0, 0.0, 0.4974], ["Ga", 0.1667, 0.3333, 0.4974], ["Ga", 0.3333, 0.6667, 0.4974], ["Ga", 0.3333, 0.1667, 0.4974], ["Ga", 0.5, 0.5, 0.4974], ["Ga", 0.6667, 0.8333, 0.4974], ["Ga", 0.5, 0.0, 0.4974], ["Ga", 0.6667, 0.3333, 0.4974], ["Ga", 0.8333, 0.6667, 0.4974], ["Ga", 0.8333, 0.1667, 0.4974], ["N", 0.1667, 0.6667, 0.4834], ["N", 0.3333, 1.0, 0.4834], ["N", 0.1667, 0.1667, 0.4834], ["N", 0.3333, 0.5, 0.4834], ["N", 0.5, 0.8333, 0.4834], ["N", 0.5, 0.3333, 0.4834], ["N", 0.6667, 0.6667, 0.4834], ["N", 0.8333, 1.0, 0.4834], ["N", 0.6667, 0.1667, 0.4834], ["N", 0.8333, 0.5, 0.4834], ["N", 0.0, 0.8333, 0.4834], ["N", 1.0, 0.3333, 0.4834], ["Ga", 0.1667, 0.6667, 0.4409], ["Ga", 0.3333, 1.0, 0.4409], ["Ga", 0.1667, 0.1667, 0.4409], ["Ga", 0.3333, 0.5, 0.4409], ["Ga", 0.5, 0.8333, 0.4409], ["Ga", 0.5, 0.3333, 0.4409], ["Ga", 0.6667, 0.6667, 0.4409], ["Ga", 0.8333, 1.0, 0.4409], ["Ga", 0.6667, 0.1667, 0.4409], ["Ga", 0.8333, 0.5, 0.4409], ["Ga", 0.0, 0.8333, 0.4409], ["Ga", 1.0, 0.3333, 0.4409], ["N", 0.0, 0.5, 0.4269], ["N", 0.1667, 0.8333, 0.4269], ["N", 0.0, 0.0, 0.4269], ["N", 0.1667, 0.3333, 0.4269], ["N", 0.3333, 0.6667, 0.4269], ["N", 0.3333, 0.1667, 0.4269], ["N", 0.5, 0.5, 0.4269], ["N", 0.6667, 0.8333, 0.4269], ["N", 0.5, 0.0, 0.4269], ["N", 0.6667, 0.3333, 0.4269], ["N", 0.8333, 0.6667, 0.4269], ["N", 0.8333, 0.1667, 0.4269], ["Ga", 0.0, 0.5, 0.3844], ["Ga", 0.1667, 0.8333, 0.3844], ["Ga", 0.0, 0.0, 0.3844], ["Ga", 0.1667, 0.3333, 0.3844], ["Ga", 0.3333, 0.6667, 0.3844], ["Ga", 0.3333, 0.1667, 0.3844], ["Ga", 0.5, 0.5, 0.3844], ["Ga", 0.6667, 0.8333, 0.3844], ["Ga", 0.5, 0.0, 0.3844], ["Ga", 0.6667, 0.3333, 0.3844], ["Ga", 0.8333, 0.6667, 0.3844], ["Ga", 0.8333, 0.1667, 0.3844], ["N", 0.1667, 0.6667, 0.3704], ["N", 0.3333, 1.0, 0.3704], ["N", 0.1667, 0.1667, 0.3704], ["N", 0.3333, 0.5, 0.3704], ["N", 0.5, 0.8333, 0.3704], ["N", 0.5, 0.3333, 0.3704], ["N", 0.6667, 0.6667, 0.3704], ["N", 0.8333, 1.0, 0.3704], ["N", 0.6667, 0.1667, 0.3704], ["N", 0.8333, 0.5, 0.3704], ["N", 0.0, 0.8333, 0.3704], ["N", 1.0, 0.3333, 0.3704], ["H", 0.3333, 1.0, 0.3483], ["H", 0.1667, 0.1667, 0.3483], ["H", 0.3333, 0.5, 0.3483], ["H", 0.5, 0.8333, 0.3483], ["H", 0.6667, 0.6667, 0.3483], ["H", 0.6667, 0.1667, 0.3483], ["H", 0.8333, 0.5, 0.3483], ["H", 0.0, 0.8333, 0.3483], ["H", 1.0, 0.3333, 0.3483], ["Ga", 0.0033, 0.503, 0.999], ["Ga", 0.1697, 0.8361, 0.9965], ["Ga", 0.9983, 0.0093, 0.9988], ["Ga", 0.175, 0.3384, 0.0026], ["Ga", 0.3321, 0.6628, 0.0008], ["Ga", 0.3357, 0.1703, 0.0002], ["Ga", 0.5134, 0.502, 0.9985], ["Ga", 0.6646, 0.8309, 0.9992], ["Ga", 0.5008, 0.9956, 0.0039], ["Ga", 0.6629, 0.3306, 0.0007], ["Ga", 0.8429, 0.6722, 0.0004], ["Ga", 0.8285, 0.1686, 0.0008], ["N", 0.1678, 0.6675, 0.014], ["N", 0.3341, 0.0022, 0.0135], ["N", 0.1672, 0.1675, 0.0144], ["N", 0.344, 0.5029, 0.0146], ["N", 0.4989, 0.8269, 0.0151], ["N", 0.5008, 0.3346, 0.015], ["N", 0.6753, 0.6707, 0.0139], ["N", 0.8289, 0.0003, 0.013], ["N", 0.6652, 0.1671, 0.0157], ["N", 0.8345, 0.4982, 0.013], ["N", 0.0065, 0.8441, 0.0126], ["N", 0.0015, 0.3345, 0.013], ["Ga", 0.167, 0.6673, 0.0561], ["Ga", 0.3321, 1.0, 0.0561], ["Ga", 0.1666, 0.1661, 0.0566], ["Ga", 0.336, 0.5011, 0.0566], ["Ga", 0.4999, 0.8314, 0.057], ["Ga", 0.4998, 0.3339, 0.0567], ["Ga", 0.6676, 0.6669, 0.0561], ["Ga", 0.8325, 0.9993, 0.056], ["Ga", 0.6667, 0.1673, 0.0574], ["Ga", 0.8336, 0.4996, 0.056], ["Ga", 0.0017, 0.8355, 0.0555], ["Ga", 0.0, 0.3341, 0.0561], ["N", 0.0, 0.5, 0.0704], ["N", 0.1667, 0.8333, 0.0704], ["N", 0.0, 0.0, 0.0704], ["N", 0.1667, 0.3333, 0.0704], ["N", 0.3333, 0.6667, 0.0704], ["N", 0.3333, 0.1667, 0.0704], ["N", 0.5, 0.5, 0.0704], ["N", 0.6667, 0.8333, 0.0704], ["N", 0.5, 0.0, 0.0704], ["N", 0.6667, 0.3333, 0.0704], ["N", 0.8333, 0.6667, 0.0704], ["N", 0.8333, 0.1667, 0.0704], ["Ga", 0.0, 0.5, 0.113], ["Ga", 0.1667, 0.8333, 0.113], ["Ga", 0.0, 0.0, 0.113], ["Ga", 0.1667, 0.3333, 0.113], ["Ga", 0.3333, 0.6667, 0.113], ["Ga", 0.3333, 0.1667, 0.113], ["Ga", 0.5, 0.5, 0.113], ["Ga", 0.6667, 0.8333, 0.113], ["Ga", 0.5, 0.0, 0.113], ["Ga", 0.6667, 0.3333, 0.113], ["Ga", 0.8333, 0.6667, 0.113], ["Ga", 0.8333, 0.1667, 0.113], ["N", 0.1667, 0.6667, 0.1269], ["N", 0.3333, 1.0, 0.1269], ["N", 0.1667, 0.1667, 0.1269], ["N", 0.3333, 0.5, 0.1269], ["N", 0.5, 0.8333, 0.1269], ["N", 0.5, 0.3333, 0.1269], ["N", 0.6667, 0.6667, 0.1269], ["N", 0.8333, 1.0, 0.1269], ["N", 0.6667, 0.1667, 0.1269], ["N", 0.8333, 0.5, 0.1269], ["N", 0.0, 0.8333, 0.1269], ["N", 1.0, 0.3333, 0.1269], ["Ga", 0.1667, 0.6667, 0.1695], ["Ga", 0.3333, 1.0, 0.1695], ["Ga", 0.1667, 0.1667, 0.1695], ["Ga", 0.3333, 0.5, 0.1695], ["Ga", 0.5, 0.8333, 0.1695], ["Ga", 0.5, 0.3333, 0.1695], ["Ga", 0.6667, 0.6667, 0.1695], ["Ga", 0.8333, 1.0, 0.1695], ["Ga", 0.6667, 0.1667, 0.1695], ["Ga", 0.8333, 0.5, 0.1695], ["Ga", 0.0, 0.8333, 0.1695], ["Ga", 1.0, 0.3333, 0.1695], ["N", 0.0, 0.5, 0.1834], ["N", 0.1667, 0.8333, 0.1834], ["N", 0.0, 0.0, 0.1834], ["N", 0.1667, 0.3333, 0.1834], ["N", 0.3333, 0.6667, 0.1834], ["N", 0.3333, 0.1667, 0.1834], ["N", 0.5, 0.5, 0.1834], ["N", 0.6667, 0.8333, 0.1834], ["N", 0.5, 0.0, 0.1834], ["N", 0.6667, 0.3333, 0.1834], ["N", 0.8333, 0.6667, 0.1834], ["N", 0.8333, 0.1667, 0.1834], ["Ga", 0.0, 0.5, 0.226], ["Ga", 0.1667, 0.8333, 0.226], ["Ga", 0.0, 0.0, 0.226], ["Ga", 0.1667, 0.3333, 0.226], ["Ga", 0.3333, 0.6667, 0.226], ["Ga", 0.3333, 0.1667, 0.226], ["Ga", 0.5, 0.5, 0.226], ["Ga", 0.6667, 0.8333, 0.226], ["Ga", 0.5, 0.0, 0.226], ["Ga", 0.6667, 0.3333, 0.226], ["Ga", 0.8333, 0.6667, 0.226], ["Ga", 0.8333, 0.1667, 0.226], ["N", 0.1667, 0.6667, 0.2399], ["N", 0.3333, 1.0, 0.2399], ["N", 0.1667, 0.1667, 0.2399], ["N", 0.3333, 0.5, 0.2399], ["N", 0.5, 0.8333, 0.2399], ["N", 0.5, 0.3333, 0.2399], ["N", 0.6667, 0.6667, 0.2399], ["N", 0.8333, 1.0, 0.2399], ["N", 0.6667, 0.1667, 0.2399], ["N", 0.8333, 0.5, 0.2399], ["N", 0.0, 0.8333, 0.2399], ["N", 1.0, 0.3333, 0.2399], ["H", 0.3333, 1.0, 0.2621], ["H", 0.1667, 0.1667, 0.2621], ["H", 0.3333, 0.5, 0.2621], ["H", 0.5, 0.8333, 0.2621], ["H", 0.6667, 0.6667, 0.2621], ["H", 0.6667, 0.1667, 0.2621], ["H", 0.8333, 0.5, 0.2621], ["H", 0.0, 0.8333, 0.2621], ["H", 1.0, 0.3333, 0.2621], ["O", 0.5095, 0.6952, 0.911], ["O", 0.9911, 0.0329, 0.7376], ["N", 0.4283, 0.4422, 0.6549], ["O", 0.3286, 0.2084, 0.9606], ["O", 0.0015, 0.5398, 0.6541], ["Al", 0.3349, 0.1397, 0.911], ["O", 0.6356, 0.7959, 0.9593], ["O", 0.2076, 0.532, 0.9062], ["O", 0.6695, 0.3346, 0.8647], ["O", 0.0756, 0.9708, 0.7874], ["O", 0.7082, 0.3572, 0.6519], ["Al", 0.3514, 0.9879, 0.6624], ["Al", 0.4235, 0.7466, 0.8358], ["O", 0.606, 0.2841, 0.962], ["O", 0.0877, 0.2562, 0.7714], ["Al", 0.1285, 0.6149, 0.7438], ["O", 0.4873, 0.0676, 0.7526], ["Al", 0.407, 0.4584, 0.8397], ["Be", 0.0073, 0.9229, 0.8448], ["Al", 0.8923, 0.1674, 0.7713], ["N", 0.7981, 0.5023, 0.9162], ["O", 0.6585, 0.1799, 0.9064], ["O", 0.0809, 0.2511, 0.6457], ["O", 0.2164, 0.2064, 0.6933], ["O", 0.6786, 0.2073, 0.704], ["Al", 0.7369, 0.6041, 0.9359], ["Be", 0.4906, 0.3348, 0.9488], ["Al", 0.8251, 0.9947, 0.7138], ["Al", 0.7174, 0.0014, 0.8214], ["Al", 0.1732, 0.2024, 0.945], ["O", 0.7762, 0.0091, 0.9135], ["O", 0.649, 0.9705, 0.6948], ["Al", 0.6002, 0.0358, 0.7282], ["Al", 0.1367, 0.1218, 0.7645], ["O", 0.3946, 0.8435, 0.9085], ["O", 0.4292, 0.0653, 0.9284], ["Be", 0.9667, 0.7146, 0.8329], ["O", 0.3376, 0.9592, 0.8037], ["O", 0.6752, 0.734, 0.7934], ["Be", 0.937, 0.106, 0.6563], ["Al", 0.1661, 0.873, 0.7895], ["Al", 0.4413, 0.9099, 0.777], ["O", 0.2391, 0.0459, 0.7367], ["O", 0.8202, 0.2627, 0.7839], ["O", 0.5839, 0.0105, 0.803], ["O", 0.7855, 0.1666, 0.9611], ["O", 0.1917, 0.4597, 0.6868], ["O", 0.9503, 0.13, 0.6908], ["Al", 0.0216, 0.6684, 0.9406], ["O", 0.3611, 0.9565, 0.6985], ["Al", 0.0588, 0.3824, 0.8908], ["O", 0.5783, 0.2586, 0.8131], ["Al", 0.6629, 0.3556, 0.7143], ["Al", 0.3878, 0.2839, 0.6753], ["Be", 0.7459, 0.7652, 0.6677], ["N", 0.0477, 0.8545, 0.7016], ["N", 0.5488, 0.508, 0.9566], ["Al", 0.4956, 0.0833, 0.8232], ["O", 0.1986, 0.3589, 0.9624], ["O", 0.8191, 0.1365, 0.847], ["Al", 0.4867, 0.6319, 0.9472], ["O", 0.2377, 0.5449, 0.7491], ["Al", 0.1636, 0.6037, 0.6739], ["Al", 0.3544, 0.8905, 0.9432], ["Al", 0.6909, 0.8338, 0.9205], ["O", 0.3163, 0.2664, 0.7613], ["O", 0.598, 0.5396, 0.8389], ["Al", 0.8717, 0.864, 0.7872], ["Al", 0.1588, 0.4764, 0.944], ["Al", 0.6513, 0.3487, 0.9028], ["N", 0.3306, 0.6805, 0.6519], ["O", 0.7724, 0.069, 0.742], ["O", 0.9738, 0.9787, 0.6488], ["O", 0.0915, 0.2973, 0.8637], ["O", 0.9553, 0.5371, 0.7508], ["Al", 0.1118, 0.0403, 0.7113], ["Al", 0.832, 0.5255, 0.6652], ["Al", 0.8692, 0.7284, 0.7181], ["Al", 0.2125, 0.8683, 0.7197], ["O", 0.4147, 0.7437, 0.7976], ["O", 0.0684, 0.6931, 0.8996], ["Al", 0.515, 0.8328, 0.6694], ["O", 0.9145, 0.388, 0.8776], ["O", 0.0155, 0.2982, 0.9244], ["Al", 0.9068, 0.5479, 0.8845], ["Al", 0.4237, 0.1971, 0.7431], ["O", 0.8103, 0.1324, 0.6477], ["Al", 0.8987, 0.6097, 0.7762], ["O", 0.8633, 0.5822, 0.8497], ["O", 0.4868, 0.3098, 0.9136], ["O", 0.3139, 0.012, 0.8817], ["O", 0.463, 0.5652, 0.7517], ["Al", 0.4123, 0.6701, 0.7327], ["Al", 0.8918, 0.131, 0.9376], ["Al", 0.6909, 0.7211, 0.8321], ["Al", 0.6758, 0.1218, 0.6705], ["O", 0.0281, 0.7126, 0.8018], ["Al", 0.6926, 0.4431, 0.834], ["O", 0.3912, 0.5968, 0.8567], ["Be", 0.9691, 0.1619, 0.851], ["O", 0.6207, 0.8335, 0.8405], ["O", 0.5122, 0.9734, 0.9644], ["Al", 0.3619, 0.6769, 0.8909], ["O", 0.8685, 0.7383, 0.7575], ["O", 0.8803, 0.6732, 0.9612], ["O", 0.8739, 0.8119, 0.8267], ["O", 0.789, 0.5355, 0.7033], ["N", 0.8398, 0.6905, 0.6528], ["O", 0.2087, 0.8011, 0.757], ["O", 0.0858, 0.8436, 0.8501], ["O", 0.0365, 0.5231, 0.9581], ["Al", 0.4752, 0.0182, 0.8924], ["Al", 0.3698, 0.5529, 0.6707], ["Al", 0.7442, 0.2202, 0.8689], ["O", 0.3077, 0.7669, 0.8592], ["O", 0.3709, 0.4832, 0.8026], ["O", 0.3593, 0.1473, 0.6507], ["O", 0.7839, 0.8159, 0.7014], ["N", 0.1803, 0.8195, 0.9564], ["O", 0.3349, 0.2921, 0.8517], ["O", 0.6158, 0.3315, 0.7513], ["Al", 0.697, 0.314, 0.7829], ["O", 0.3309, 0.6288, 0.9598], ["Al", 0.2805, 0.4102, 0.7679], ["O", 0.8456, 0.0138, 0.7949], ["Al", 0.1814, 0.2014, 0.8708], ["O", 0.4635, 0.6861, 0.6968], ["Al", 0.1136, 0.2796, 0.6825], ["Al", 0.1967, 0.8293, 0.8752], ["O", 0.6438, 0.7998, 0.6506], ["O", 0.175, 0.8666, 0.6478], ["Al", 0.4984, 0.6448, 0.7855], ["O", 0.4807, 0.2849, 0.7063], ["O", 0.7653, 0.4873, 0.7976], ["O", 0.5586, 0.0627, 0.8577], ["O", 0.7715, 0.7416, 0.9131], ["Al", 0.0136, 0.8473, 0.662], ["O", 0.4897, 0.846, 0.7449], ["N", 0.5126, 0.9924, 0.6505], ["O", 0.0325, 0.0651, 0.8511], ["N", 0.1871, 0.1625, 0.9083], ["O", 0.0008, 0.0836, 0.9603], ["Al", 0.6184, 0.1423, 0.9467], ["O", 0.168, 0.6827, 0.7075]]}, "definitions": "The barrier for holes is the channel's valence edge less the insulator's, and that for electrons is the insulator's conduction edge less the channel's. By our own rule, the glass's valence edge passes over one filled level for every 20 anions, which in oxides usually puts it 0.2 to 0.7 eV under the highest, and with nitrogen can put it further. Its conduction edge passes over up to as many empty levels that are spread over fewer than ten atoms.", "run_times": ["r²SCAN and HSE06 on the channel's crystal (4 atoms): 11 s on 16 vCPUs (Intel Xeon).", "melt, quench and vibrations of the glass with PET-MAD, 6 runs (124 atoms): 2,206 to 2,318 s each on 4 vCPUs (AMD EPYC).", "r²SCAN relaxation of the glass in the DFT code, 6 runs (124 atoms): 86 to 354 s each on 16 vCPUs (AMD EPYC, Intel Xeon).", "levels of the glass in the DFT code, once with HSE06 and twice with dielectric-dependent PBE0, 6 runs (124 atoms): 117 to 276 s each on 16 vCPUs (AMD EPYC, Intel Xeon).", "melt and quench of the insulator on the channel with PET-MAD, 10 runs (312 atoms): 999 to 1,919 s each on 16 vCPUs (AMD EPYC, Intel Xeon).", "r²SCAN relaxation of the stack in the DFT code, 10 runs (402 atoms): 303 to 909 s each on 16 vCPUs (AMD EPYC, Intel Xeon)."]}